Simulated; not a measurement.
{"formula": "Li8Ta2O9", "space_group": "P-1", "property": "point defect", "of": {"defect": "C on O's site", "site": ["O", "2i", 0.1021, 0.3766, 0.6591]}, "method": {"name": "r²SCAN supercell at one k-point, searched from several starting structures in PBEsol, corrected for its size, and set against HSE06's band edges", "program": "VASP 6.6.1, with our DFT code for the band edges and the permittivity, and pydefect 0.10.1 for the correction", "known_error": "Twenty-four acceptors' levels were 0.26 eV from measured ones on average, and mostly too deep; formation energies were 0.5 eV off for Schottky and Frenkel pairs, nearly all in halides, and a like calculation of neutral oxygen vacancies was 0.8 eV off."}, "notes": ["Charges from +4 to −2 were calculated, in a supercell of 152 atoms whose images lie 8.8 Å apart. There, at one mean-value k-point, away from Γ, VASP relaxed 26 defect structures with PBEsol, and then, with r²SCAN, the best at each charge that the defect held. A relaxation stops, often at its first step in the second functional, once it is predicted to gain under 4 meV more in the first or 8 meV in the second, and that gain is counted. One that runs out of steps may have up to 50 meV left. The size correction (after Kumagai and Oba) uses a static permittivity of 15.5 to 18.0 by axis. Of three sites it is on the one that is lowest at a charge of −2, by 0.94 and 1.66 eV in PBEsol. Its other charges were started only there, and on another site its levels may differ. Of the 18 sites that O has, only three were calculated.", "The band edges are HSE06's, by our DFT code, 5.6 eV apart. Aligned by the mean electrostatic potential, HSE06's valence-band top lies 0.77 eV below r²SCAN's, and its conduction-band bottom 0.31 eV above r²SCAN's, whose gap is 4.49 eV with the supercell's settings. These values leave out spin–orbit coupling, which narrows the ground state's gap by 0.03 eV. Unless it is said below, a deep level stays put while those edges move, so its depth changes by that edge's shift.", "The remaining notes are on the crystal's structure and ground state.", "In a wide-gap oxide of Ti, V, Nb, Ta, Mo or W, the gap in r²SCAN is typically 0 to 15% below the measured edge of absorption, by our tests."], "caution": "Some of these results are doubtful; see the notes after them.", "values": {"stable_charges": null, "transition_levels": null, "formation_energy_with_fermi_level_at_valence_band_top_eV": null, "formation_energy_with_fermi_level_in_mid_gap_eV": null}, "structure": {"cell": {"a": 5.846, "b": 8.753, "c": 15.172, "alpha": 87.21, "beta": 79.21, "gamma": 70.63}, "sites": [["Li", "2i", 0.0259, 0.1259, 0.0415], ["Li", "2i", 0.0695, 0.6217, 0.4637], ["Li", "2i", 0.0909, 0.878, 0.7354], ["Li", "2i", 0.0976, 0.4095, 0.1404], ["Li", "2i", 0.1726, 0.6242, 0.237], ["Li", "2i", 0.1753, 0.8704, 0.5369], ["Li", "2i", 0.2061, 0.3729, 0.9603], ["Li", "2i", 0.242, 0.9095, 0.3479], ["Li", "2i", 0.287, 0.6269, 0.0493], ["Li", "2i", 0.2897, 0.3757, 0.764], ["Li", "2i", 0.3292, 0.1295, 0.4459], ["Li", "2i", 0.3716, 0.8388, 0.1587], ["Li", "2i", 0.4188, 0.379, 0.5219], ["Li", "2i", 0.4405, 0.877, 0.9794], ["Li", "2i", 0.4481, 0.1237, 0.2623], ["Li", "2i", 0.4727, 0.6602, 0.6468], ["Ta", "2i", 0.0077, 0.375, 0.3487], ["Ta", "2i", 0.1403, 0.1231, 0.8558], ["Ta", "2i", 0.2427, 0.129, 0.6391], ["Ta", "2i", 0.391, 0.6254, 0.8543], ["O", "2i", 0.0223, 0.355, 0.857], ["O", "2i", 0.0361, 0.1384, 0.5549], ["O", "2i", 0.0408, 0.874, 0.2524], ["O", "2i", 0.1021, 0.3766, 0.6591], ["O", "2i", 0.1005, 0.6351, 0.9401], ["O", "2i", 0.1304, 0.1434, 0.3433], ["O", "2i", 0.1459, 0.8889, 0.0632], ["O", "2i", 0.194, 0.6238, 0.7496], ["O", "2i", 0.205, 0.3852, 0.4359], ["O", "2i", 0.2641, 0.8733, 0.8414], ["O", "2i", 0.277, 0.6128, 0.5605], ["O", "2i", 0.3088, 0.3724, 0.247], ["O", "2i", 0.3413, 0.1117, 0.9426], ["O", "2i", 0.3591, 0.8968, 0.6425], ["O", "2i", 0.4217, 0.1255, 0.7501], ["O", "2i", 0.4231, 0.3627, 0.0569], ["O", "2i", 0.4753, 0.8556, 0.441], ["O", "2i", 0.4886, 0.6056, 0.1559]], "relaxed_in": "r²SCAN", "starting_structure": "a guess, made by putting other elements into another crystal's structure, and relaxing or resizing it with learned potentials"}, "ground_state": {"method": "r²SCAN", "program": "our DFT code", "energy_above_hull_meV_per_atom": 0, "magnetic_order": "none"}, "notes_on_the_results": {"notes": ["The defect's levels aren't settled, since at a charge of +4 a run didn't finish or didn't settle.", "The study goes on without counting those runs of the defect, so none of the numbers below is settled. As the Fermi level rises through the gap, the defect's charge goes from +4 to +3, then +1, then 0, then −1, then −2. (+4/+3) lies 2.54 eV above the valence-band top and 3.02 eV below the conduction-band bottom. (+3/+1) lies 2.58 eV above the valence-band top and 2.98 eV below the conduction-band bottom. It takes more than one electron at once, but there the charge +2 lies 0.01 eV higher, so near that a negative U isn't shown. (+1/0) lies 2.97 eV above the valence-band top and 2.59 eV below the conduction-band bottom. (0/−1) lies 3.25 eV above the valence-band top and 2.31 eV below the conduction-band bottom. (−1/−2) lies 3.57 eV above the valence-band top and 1.99 eV below the conduction-band bottom.", "At a charge of −2, it has 2 Ta at 1.99 Å and 4 Li at 2.09 to 2.25 Å, where O had 3 Li at 2.03 to 2.27 Å and 2 Ta at 2.06 Å. At a charge of −1, with one unpaired electron and 56% of the atoms' spin on one C, it has 2 Ta at 2.06 Å and 4 Li at 2.10 to 2.40 Å, where O had 4 Li at 2.03 to 2.52 Å and 2 Ta at 2.06 Å. At a charge of 0, with two unpaired electrons and 59% of the atoms' spin on one C, it has 4 Li at 2.15 to 2.48 Å and 2 Ta at 2.17 Å, where O had 4 Li at 2.03 to 2.52 Å and 2 Ta at 2.06 Å. At a charge of +1, with one unpaired electron and 53% of the atoms' spin on one C, it has 1 O at 1.43 Å, 2 Ta at 2.13 to 2.22 Å and 2 Li at 2.16 to 2.42 Å, where O had 3 Li at 2.03 to 2.27 Å and 2 Ta at 2.06 Å (of which 1 Li is now 2.56 Å away), and lies 0.5 Å off the site, and one O atom has moved 1.1 Å towards the defect's site. At a charge of +3, with one unpaired electron and 58% of the atoms' spin on one C, it has 2 O at 1.41 Å and 1 Li at 2.11 Å, where O had 3 Li at 2.03 to 2.27 Å and 2 Ta at 2.06 Å (of which 2 Li are now 2.98 to 3.31 Å away and 2 Ta are now 2.43 to 2.49 Å away), and lies 1.2 Å off the site, and 2 O atoms have moved 0.9 Å towards the defect's site.", "Formation energy, not settled: 4.05 eV with the Fermi level in mid-gap (−6.44 eV at the valence-band top and −0.07 eV at the conduction-band bottom), under the conditions of growth that favour the defect most, with chemical potentials, counted from the elements at 0 K, of 0.00 eV for C and −4.63 eV for O, in equilibrium with elemental C, solid TaC from the Materials Project and solid Li₂O from the Materials Project. Where the energy is below zero, the defect would form until it had moved the Fermi level.", "At a charge of +3 the defect can capture an electron from the conduction-band bottom, which frees 2.97 eV. Its luminescence isn't settled, since its levels aren't, so these numbers are only for information. The atoms then move, by 7.9 amu^½ Å in mass-weighted distance, and give 2.42 eV to phonons, so the emission peaks at 0.55 eV. Of that relaxation, 0.37 eV is the correction for the cell's size, mostly for the ions' polarisation beyond it. The motion and its forces are only those within the cell. By the forces that set off that motion, the phonons' mean energy is 52 meV, and so the Huang–Rhys factor is 46. That makes the band 0.84 eV wide at half its height in the cold, and 0.96 eV at 300 K. The two states' parabolas cross 0.03 eV up, which is the classical barrier to capture without light. Any error in HSE06's gap passes into these energies. This capture is at the level (+3/+2), 2.59 eV above the valence-band top and 2.97 eV below the conduction-band bottom. That isn't among the levels above, since the state at a charge of +2 misses being stable by 0.01 eV where it comes nearest. In that state, it has 1 O at 1.31 Å, 1 Ta at 2.18 Å and 1 Li at 2.26 Å, where O had 3 Li at 2.03 to 2.27 Å and 2 Ta at 2.06 Å (of which 2 Li are now 2.44 to 2.50 Å away and 1 Ta is now 2.29 Å away), and lies 0.4 Å off the site, and one O atom has moved 1.3 Å towards the defect's site.", "At a charge of +4 at least one starting structure didn't settle, or rearranged the whole cell, and is left out.", "No charge more positive than +4 was calculated, though it may reach one, so a level may be missing, and the formation energy too high. Each charge's spin was chosen at a k-point that splits degenerate levels, and in PBEsol unless another came close there, so a higher one may be the true one. Only the nearest neighbours are listed, so longer bonds may be left out."]}, "run_times": {"this_property": ["Our DFT code, r²SCAN single point (76 atoms, 16 k-points): 16 s on 16 vCPUs (AMD EPYC).", "Our DFT code, HSE06 single point with band energies (76 atoms, 12 k-points, bands at 6 k-points): 6.6 min on 32 vCPUs (AMD EPYC).", "Our DFT code, r²SCAN single point with band energies (76 atoms, 30 k-points, bands at 4 k-points): 20 s on 16 vCPUs (AMD EPYC).", "Our DFT code, r²SCAN DFPT Γ-point phonons, permittivity and Born charges with their ground state (76 atoms, 16 k-points, further k-points of its own for the field's response): 7.3 min on 16 vCPUs (AMD EPYC).", "pydefect, finite-size charge corrections, 28 runs: 2 to 4 s each on 4 vCPUs (AMD EPYC), summing to 89 s.", "Its runs, timed or not, include those on the perfect crystal, and any on an element, but not those behind its hull of competing phases."]}}